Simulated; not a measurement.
{"formula": "Bi2Te3", "space_group": "R-3m", "property": "a dopant's or impurity's charge states, levels and formation energy", "of": {"defect": "interstitial Mo"}, "series": ["Guests between the atoms in Bi2Te3 (R-3m)", "Mo between the atoms in different crystals"], "results": {"r²SCAN+rVV10": {"method": {"name": "r²SCAN+rVV10 supercell at one k-point, searched from several starting structures in PBEsol, corrected for its size, and set against HSE06's band edges, with the energies of the states that are stable or nearly so from a larger supercell of 95 atoms at four k-points", "program": "VASP 6.6.1 for the supercells and the alignment of the band edges, and our DFT code for the host's permittivities, gap in HSE06 and competing phases, with our own scripts for the search, the relaxations and the size correction", "known_error": "As it's run here, against 10 measured levels of interstitials (all in Si or Ge), this method was 0.08 eV off on average, or 7% of the gap (18% at worst), where guessing mid-gap is 27% off. Any that it didn't find in the gap (2) count as at its edge. That passed our mark. As it's run here, against 33 measured levels of 4d and 5d metals on a site (21 in Si or Ge), this method was 0.18 eV off on average, or 14% of the gap (35% at worst), and mostly too high, where guessing mid-gap is 26% off. Any that it didn't find in the gap (5) count as at its edge. That passed our mark. For impurities of all sorts it missed our pass mark in Ge, since it lacked over a fifth of the levels and it often mistook the change from one guest to another: 29 levels were 24% of the gap off on average, and mostly too high. The tests of the method as it's run here weren't blind: the calculation, and our rules for which values count, were refined after results on those cases had been seen, though nothing was fitted to them. Formation energies were checked only for 8 interstitial 3d metals in Si, and were 0.43 eV (16%) from measured ones on average, and mostly too low.", "formation_energies": "They are VASP's, all lowered by 0.06 eV, which is our DFT code's difference from it on single points at a charge of +3, each with its own elements. That is because VASP's PAW files here are lighter."}, "values": {"host_band_gap_in_HSE06_eV": 0.84, "stable_charges": [3, 1, 0], "further_charges_may_be_stable": true, "transition_levels": [{"charges": "+3/+1", "above_valence_band_eV": 0.77, "below_conduction_band_eV": 0.08}, {"charges": "+1/0", "above_valence_band_eV": null, "below_conduction_band_eV": null}], "formation_energy_with_fermi_level_at_valence_band_top_eV": {"+4": 0.7, "+3": 0.39, "+2": 1.2, "+1": 1.93, "0": null}, "formation_energy_with_fermi_level_in_mid_gap_eV": 1.66, "growth_for_these_energies": {"favours_the_defect": "most", "chemical_potentials_from_elements_at_0_K_eV": {"Mo": -0.08}, "in_equilibrium_with": ["solid Bi₈Te₇ from the Materials Project", "solid Mo₃Te₄ from the Materials Project"]}, "unpaired_electrons": {"+3": 3, "+1": null}}, "bader_charges": {"method": "Bader's partition of r²SCAN+rVV10's density in our DFT code, on VASP's structures and spins, in units of e. They are usually much smaller than formal charges.", "by_the_cell's_charge": {"+3": {"guest": 0.91, "nearest_neighbours": [{"element": "Bi", "count": 2, "mean_charge": 0.78, "in_the_perfect_crystal": 0.75}, {"element": "Te", "count": 6, "mean_charge": -0.46, "in_the_perfect_crystal": -0.42}]}, "+1": {"guest": 0.67, "nearest_neighbours": [{"element": "Bi", "count": 1, "mean_charge": 0.57, "in_the_perfect_crystal": 0.75}, {"element": "Te", "count": 6, "mean_charge": -0.45, "in_the_perfect_crystal": -0.42}]}}}, "second_code": {"method": "Our DFT code repeated the stable states in r²SCAN+rVV10 as single points on VASP's structures and spins, with its own PAW files and its own energies of the elements. It then searched each for a lower electronic state, with the spin free and the atoms held. The structures, the band edges, any change in a larger supercell and any hydrogen-like estimate are taken from the first calculation, so those aren't checked.", "levels_above_valence_band": {"(+3/+1)": {"VASP_eV": 0.77, "dft_eV": 0.77, "difference_as_percent_of_the_gap": 0.5}}, "formation_energy_from_the_elements_in_mid_gap": {"VASP_eV": 1.63, "dft_eV": 1.58, "difference_as_percent": -3.5}, "search_by_charge": {"+3": "It found no state more than 0.05 eV lower.", "+1": "It found no state more than 0.05 eV lower."}}}, "HSE06": {"method": {"name": "HSE06 supercell at one k-point, with the atoms relaxed from where r²SCAN+rVV10 left them after a search in PBEsol, and also from where the other hybrid did, and corrected for its size, with r²SCAN+rVV10's changes of energy in a larger supercell of 95 atoms at four k-points", "program": "Our DFT code, after the semilocal runs in VASP 6.6.1, with our own scripts for the search, the relaxations and the size correction", "known_error": "As it's run here, against 9 measured levels of interstitials (all in Si or Ge), this method was 0.13 eV off on average, or 12% of the gap (28% at worst), where guessing mid-gap is 26% off. Any that it didn't find in the gap (2) count as at its edge. That missed our pass mark, since it lacked over a fifth of the levels. It gave no value for 1 more. As it's run here, against 33 measured levels of 4d and 5d metals on a site (21 in Si or Ge), this method was 0.12 eV off on average, or 10% of the gap (32% at worst), and mostly too high, where guessing mid-gap is 26% off. Any that it didn't find in the gap (6) count as at its edge. That passed our mark. For impurities of all sorts it missed our pass mark in Ge, since it lacked over a fifth of the levels and it often mistook the change from one guest to another: 30 levels were 24% of the gap off on average, and mostly too high. The tests of the method as it's run here weren't blind: the calculation, and our rules for which values count, were refined after results on those cases had been seen, though nothing was fitted to them."}, "values": {"host_band_gap_eV": 0.86, "stable_charges": [3, 1, 0], "further_charges_may_be_stable": true, "transition_levels": [{"charges": "+3/+1", "above_valence_band_eV": 0.83, "below_conduction_band_eV": 0.03}, {"charges": "+1/0", "above_valence_band_eV": 0.84, "below_conduction_band_eV": 0.03, "doubt": "One of its states may have a widely spread carrier, so it is less sure"}]}}, "DD-RSH-CAM": {"method": {"name": "DD-RSH-CAM supercell at one k-point, with the atoms relaxed from where r²SCAN+rVV10 left them after a search in PBEsol, and corrected for its size, with r²SCAN+rVV10's changes of energy in a larger supercell of 95 atoms at four k-points", "program": "Our DFT code, after the semilocal runs in VASP 6.6.1, with our own scripts for the search, the relaxations and the size correction", "known_error": "As it's run here, against 9 measured levels of interstitials (all in Si or Ge), this method was 0.23 eV off on average, or 20% of the gap (54% at worst), and mostly too high, where guessing mid-gap is 26% off. Any that it didn't find in the gap (2) count as at its edge. That missed our pass mark, since it lacked over a fifth of the levels. It gave no value for 1 more. As it's run here, against 31 measured levels of 4d and 5d metals on a site (21 in Si or Ge), this method was 0.17 eV off on average, or 13% of the gap (32% at worst), and mostly too high, where guessing mid-gap is 25% off. Any that it didn't find in the gap (6) count as at its edge. That passed our mark. It gave no value for 2 more. For impurities of all sorts it missed our pass mark in Ge, since it lacked over a fifth of the levels and it often mistook the change from one guest to another: 30 levels were 23% of the gap off on average, and mostly too high. The tests of the method as it's run here weren't blind: the calculation, and our rules for which values count, were refined after results on those cases had been seen, though nothing was fitted to them."}, "values": {"host_band_gap_eV": 0.7, "stable_charges": [3, 1, 0], "further_charges_may_be_stable": true, "transition_levels": [{"charges": "+3/+1", "above_valence_band_eV": 0.64, "below_conduction_band_eV": 0.06}, {"charges": "+1/0", "above_valence_band_eV": null, "below_conduction_band_eV": null}]}}}, "agreement": "The functionals r²SCAN+rVV10, HSE06 and DD-RSH-CAM agree that this defect can turn positive (a donor level), and that it is stable at a charge of +3, +1 and 0. A level counts here however deep it is, and needn't dope the crystal. Further charges may be stable in each. The one level that can be compared is (+3/+1): r²SCAN+rVV10, HSE06 and DD-RSH-CAM put it 92%, 97% and 91% of the way up their gaps, and differ by 6% of the gap. Levels that aren't settled in r²SCAN+rVV10 and DD-RSH-CAM are left out of this comparison, and may differ more. These results aren't independent: the hybrids start from r²SCAN+rVV10's structures and spins, or from each other's, and try no other charge, and r²SCAN+rVV10 takes HSE06's band edges. At a charge of +1 their spins differ, with a net moment of 1 μB in r²SCAN+rVV10, 1 μB in HSE06 and 5 μB in DD-RSH-CAM.", "formation_energy_from_the_elements_in_mid_gap": {"about": "The guest comes from its element at 0 K, and any atom that it replaces returns to its own, so no compound limits their chemical potentials. The Fermi level is in the middle of HSE06's gap, and each method has its own lowest charge there. The elements have r²SCAN's structures and magnetic orders in each method, but for weak moments and moves worth under 0.05 eV, and any change that r²SCAN found in a larger supercell is added in each. Unless it's noted otherwise, the r²SCAN and rev-vdW-DF2 values are VASP's, shifted by our DFT code's difference from it on single points in r²SCAN. The HSE06 value comes from the same code and supercells as its levels, with no dispersion forces. The rev-vdW-DF2 value comes from single points in VASP on r²SCAN's structures and spins, at each charge within 0.5 eV of the lowest in r²SCAN. HSE06's and rev-vdW-DF2's formation energies haven't been checked against measurements. HSE06's value rests on elemental Mo, and a hybrid is poorly suited to a metal with partly filled d bands.", "r²SCAN+rVV10": {"program": "VASP, shifted towards our DFT code", "charge": 3, "energy_eV": 1.58}, "HSE06": {"program": "our DFT code", "charge": 3, "energy_eV": 1.32, "by_charge_with_fermi_level_at_valence_band_top_eV": {"+3": 0.02, "+1": 1.69, "0": 2.53}}, "rev-vdW-DF2": {"program": "VASP, shifted towards our DFT code", "charge": 3, "energy_eV": 2.08}, "agreement": {"on_the_sign": "they agree", "spread_eV": 0.76, "spread_as_percent_of_the_mean_size": 46}}, "explaining_quantities": {"about": "These are for the first supercell, and the charges that came out stable, except those whose energy is only an estimate. Each functional relaxes from the last one's structure, and stops once it's predicted to gain under 8 meV more (16 in r²SCAN, after its first step), so distances may be a few hundredths of an Å off its own minimum, or still the last one's. One k-point can split bonds that should be equal, by as much as 6% for a soft centre in a narrow gap, and so a splitting of that size doesn't show a real distortion. A guest's move off its site may be false too. Orbitals are Kohn–Sham ones at the supercell's one k-point, which misses the band edges, and count from that functional's own valence-band top with no correction for the cell's charge, so they aren't transition levels. The nearest atoms needn't all be bonded.", "host_band_edges_on_r²SCAN+rVV10's_structure_with_the_mean_potentials_aligned": {"r²SCAN+rVV10": {"valence_band_top_eV": 0.0, "conduction_band_bottom_eV": 0.66}, "HSE06": {"valence_band_top_eV": -0.18, "conduction_band_bottom_eV": 0.66}}, "host_static_permittivity_in_r²SCAN_principal_values": [23.5, 102.9, 102.9], "r²SCAN+rVV10": {"moments_and_shares": "within VASP's atomic spheres", "by_charge": {"+3": {"nearest_atoms_Å": {"Te": [2.85, 2.85, 2.85, 2.86, 2.88, 2.88], "Bi": [3.43, 3.44]}, "largest_move_of_a_host_atom_Å": 0.27, "the_cell's_moment_μB": 3, "moment_on_the_guest_μB": 2.46, "highest_filled_orbital": {"eV": -0.3, "percent_on_the_guest": 13}, "lowest_empty_orbital": {"eV": 0.64, "percent_on_the_guest": 30}}, "+1": {"is_settled": false, "nearest_atoms_Å": {"Te": [2.77, 2.8, 2.83, 2.9, 2.91, 2.98], "Bi": [2.85]}, "largest_move_of_a_host_atom_Å": 0.29, "the_cell's_moment_μB": 1, "moment_on_the_guest_μB": 1.07, "highest_filled_orbital": {"eV": 0.47, "percent_on_the_guest": 51}, "lowest_empty_orbital": {"eV": 0.87, "percent_on_the_guest": 27}}}}, "HSE06": {"moments_and_shares": "Hirshfeld's and Voronoi's, in our DFT code", "by_charge": {"+3": {"nearest_atoms_Å": {"Te": [2.83, 2.84, 2.84, 2.84, 2.86, 2.86], "Bi": [3.44, 3.45]}, "largest_move_of_a_host_atom_Å": 0.27, "the_cell's_moment_μB": 3, "moment_on_the_guest_μB": 2.49, "highest_filled_orbital": {"eV": -0.29, "percent_on_the_guest": 3}, "lowest_empty_orbital": {"eV": 0.97, "percent_on_the_guest": 18}}, "+1": {"nearest_atoms_Å": {"Te": [2.78, 2.8, 2.83, 2.89, 2.9, 2.97], "Bi": [2.82]}, "largest_move_of_a_host_atom_Å": 0.33, "the_cell's_moment_μB": 1, "moment_on_the_guest_μB": 1.06, "highest_filled_orbital": {"eV": 0.44, "percent_on_the_guest": 42}, "lowest_empty_orbital": {"eV": 1.2, "percent_on_the_guest": 15}}, "0": {"nearest_atoms_Å": {"Te": [2.81, 2.9, 2.92, 2.93, 2.94, 3.02], "Bi": [2.9, 3.45]}, "largest_move_of_a_host_atom_Å": 0.27, "the_cell's_moment_μB": 4, "moment_on_the_guest_μB": 2.67, "highest_filled_orbital": {"eV": 0.76, "percent_on_the_guest": 23}, "lowest_empty_orbital": {"eV": 1.31, "percent_on_the_guest": 10}}}}, "DD-RSH-CAM": {"moments_and_shares": "Hirshfeld's and Voronoi's, in our DFT code", "by_charge": {"+3": {"nearest_atoms_Å": {"Te": [2.84, 2.84, 2.85, 2.85, 2.87, 2.87], "Bi": [3.44, 3.44]}, "largest_move_of_a_host_atom_Å": 0.27, "the_cell's_moment_μB": 3, "moment_on_the_guest_μB": 2.55, "highest_filled_orbital": {"eV": -0.34, "percent_on_the_guest": 2}, "lowest_empty_orbital": {"eV": 0.77, "percent_on_the_guest": 18}}, "+1": {"nearest_atoms_Å": {"Te": [2.89, 2.89, 2.89, 2.9, 2.91, 2.92], "Bi": [3.35, 3.39]}, "largest_move_of_a_host_atom_Å": 0.2, "the_cell's_moment_μB": 5, "moment_on_the_guest_μB": 3.24, "highest_filled_orbital": {"eV": 0.48, "percent_on_the_guest": 22}, "lowest_empty_orbital": {"eV": 1.14, "percent_on_the_guest": 13}}}}}, "structure": {"host": {"relaxed_in": "r²SCAN+rVV10", "relaxed_by": "our DFT code", "cell": {"a": 4.395, "c": 31.38}, "sites": [["Bi", "6c", 0, 0, 0.3984], ["Te", "3a", 0, 0, 0], ["Te", "6c", 0, 0, 0.2137]], "starting_structure": "a measured one from the Crystallography Open Database"}, "defect_in_r²SCAN+rVV10": {"supercell_vectors_Å": [[-10.987, 3.806, 0.0], [-2.197, 6.344, -10.46], [-2.197, -8.881, -10.46]], "the_16_nearest_atoms_from_the_guest_by_charge_Å": {"+3": [["Te", -2.07, 1.27, 1.49], ["Te", 2.07, -1.27, -1.49], ["Te", 0.01, -2.42, 1.52], ["Te", -0.01, 2.42, -1.52], ["Te", 2.16, 1.23, 1.45], ["Te", -2.16, -1.23, -1.45], ["Bi", -0.03, -0.03, -3.43], ["Bi", 0.03, 0.03, 3.44], ["Te", -4.41, -2.5, 1.36], ["Te", 4.42, 2.51, -1.36], ["Te", -4.45, 2.52, -1.4], ["Te", 4.45, -2.52, 1.4], ["Te", -0.02, -5.14, -1.4], ["Te", 0.02, 5.14, 1.4], ["Bi", 4.4, 0.07, -3.11], ["Bi", -4.39, -0.07, 3.12]], "+1, not settled": [["Te", -0.05, 2.63, -0.89], ["Te", -2.22, -1.34, -1.07], ["Te", 2.19, -1.44, -1.07], ["Bi", 0.03, -0.17, -2.84], ["Te", 2.09, 1.18, 1.63], ["Te", -2.01, 1.19, 1.73], ["Te", 0.02, -2.38, 1.79], ["Bi", 0.05, 0.01, 3.68], ["Te", 4.37, 2.42, -1.07], ["Te", -4.42, 2.44, -1.09], ["Bi", -2.19, 3.7, -2.87], ["Bi", 2.21, 3.75, -2.81], ["Bi", 4.4, -0.03, -2.82], ["Bi", -4.41, 0.01, -2.86], ["Te", -0.02, -5.15, -1.12], ["Bi", -2.19, -3.9, -2.89]]}}}, "notes": {"on all the methods": ["Charges from +4 to −4 were calculated, in a supercell of 50 atoms whose images lie 11.6 Å apart. There, at one mean-value k-point, away from Γ, VASP relaxed 212 defect structures with PBEsol, and then, with r²SCAN+rVV10, the best at each charge that the defect held. A relaxation stops, often at its first step in the second functional, once it is predicted to gain under 4 meV more in the first or 8 meV in the second (16 after its first step), and that gain is counted. One that runs out of steps may have up to 50 meV left. The size correction (after Kumagai and Oba) uses a static permittivity of 23 to 103 by axis. Of the structures in PBEsol, 144 began from random places, at charges of +4, +3, +2, +1, 0 and −1. An earlier best structure at each such charge was also relaxed further in PBEsol, towards a tolerance of 0.2 meV. Where PBEsol left other forms near the best there, the lowest few were relaxed in r²SCAN+rVV10 too. Last, twelve in PBEsol began from the best structure of a nearby charge. That stage found no clearly lower state that is counted. Since the first supercell's size can decide between close structures, two more of them, at charges of +3 and +2, were relaxed in r²SCAN+rVV10 in a larger one too. No clearly lower state came of that. Afterwards the best structure was relaxed again in r²SCAN+rVV10 with another net moment: 2 μB at −2. Such starting structures were picked by the spins that a hybrid or a second code had found in a first pass, by close d orbitals, or by the next charge's new spin. That gave a lower state, in the first supercell by 0.22 eV at −2 (from 0 to 2 μB).", "Only its likeliest places and some random ones were calculated, so a lower one may have been missed.", "A guest that takes a host atom's site, and leaves that atom between the others, can count as this defect too, but the search often misses such forms. The values aren't compared with those of the two as separate defects, which may cost less.", "Only the nearest neighbours are listed, so longer bonds may be left out.", "Every value leaves out spin–orbit coupling, which in r²SCAN+rVV10 narrows the host's gap by 0.60 eV (88%).", "The host was relaxed with its symmetry kept. On a coarser k-mesh that both codes took, VASP's gap with the supercell's PAW files differs from our DFT code's in HSE06 by −0.060 eV (−7.1%), and in DD-RSH-CAM by −0.023 eV (−3.4%). The conduction-band bottom is set by our DFT code's gap, so depths below it from VASP's cells would change by as much against VASP's own.", "DD-RSH-CAM's share of exact exchange comes from the electronic permittivity in r²SCAN, and wasn't made self-consistent. Fitted to the screening in the random-phase approximation on r²SCAN's bands, its inverse range is 1.16 Å⁻¹.", "Spin–orbit coupling closes the host's gap in r²SCAN, or nearly does, and may invert its bands, so that gap's change may understate how far the edges move.", "The search can still miss a lower structure. In 91 settled defects of a random sample, twelve further random starting structures at each charge that they held lowered the least energy at some Fermi level by over 0.1 eV in 11, in r²SCAN's first supercell. The median of those falls was 0.4 eV (17% of the gap), and the largest 1.9 eV. Counting unstable charges too, 27 of 424 states fell by over 0.1 eV. This record's search had one more round than was tested there, and how often that still misses a structure wasn't measured.", "To scale any error here, 0.1 eV is 12% of this crystal's gap in HSE06. The tests and other runs of ours that the methods' notes cite mostly used earlier builds of the programs."], "on r²SCAN+rVV10": ["Aligned by the mean electrostatic potential, HSE06's valence-band top lies 0.18 eV below r²SCAN+rVV10's, and its conduction-band bottom level with r²SCAN+rVV10's, whose gap is 0.66 eV with the supercell's settings. Unless it is said below, a deep level stays put while those edges move, so its depth changes by that edge's shift.", "With r²SCAN+rVV10, VASP also relaxed the states that are stable or nearly so in a larger supercell, of 95 atoms whose images lie 15.2 Å apart, and corrected them likewise. That changed their energies by −0.02 eV at +3, +0.08 eV at +2, +0.07 eV at +1, −0.03 eV at 0 and +0.02 eV at −1. In that cell they and the perfect crystal were last relaxed with four k-points in place of one, which by itself changed their energies by up to 0.12 eV, except that a state with a trapped or a widely spread carrier kept one, and takes that change from a state without it. The results include those changes, while the structures are the first cell's. Any other charge takes the change of the nearest one that was repeated. Counting from the valence-band top, the first cell alone gave (+3/+2) at 0.70 eV; (+2/+1) at 0.73 eV; (+1/0) not settled.", "The level (+3/+1) takes more than one electron at once, but there the charge +2 lies 0.04 eV higher, so near that a negative U isn't shown. The level (+1/0) isn't given: a further electron may well be held like the one before it, but this method can't show how deeply. It isn't known whether the defect can turn negative.", "At a charge of +3, with three unpaired electrons and 93% of the atoms' spin on one Mo, it has 6 Te at 2.85 to 2.88 Å and 2 Bi at 3.44 Å. At a charge of +1, with one unpaired electron and 79% of the atoms' spin on one Mo, it has 6 Te at 2.77 to 2.98 Å and 1 Bi at 2.85 Å.", "From its element at 0 K, whatever else that would form, it costs 0.08 eV less.", "Where Mo has a partly filled d or f shell, its levels are less sure, since r²SCAN misplaces such a shell. The spin isn't settled, since in the first supercell, with three unpaired electrons the charge of +1 lies only about 0.04 eV higher than with one.", "These further numbers aren't settled. By r²SCAN+rVV10's own states, at +4, +3, +2, +1, 0, −1, −2, −3 and −4, (+1/0) lies 0.00 eV inside the conduction band.", "These numbers aren't settled, and are only for information. With the Fermi level at the valence-band top, the formation energy came out at 2.77 eV or less at a charge of 0. A bound isn't a run's energy, but that of the next charge with a weakly bound carrier added.", "With the Fermi level at the valence-band top, the formation energy is 3.87 eV at a charge of −1, 4.78 eV at −2, 5.80 eV at −3 and 6.92 eV at −4. By these runs those charges are never stable, and in a larger cell the defect may not keep them.", "At a charge of +4, where it isn't stable, the last carriers may be the band's own, which only so small a cell holds near the defect.", "The chemical potentials rest on energies at 0 K in r²SCAN+rVV10, by our DFT code, of the elements, the host and any competing phases, each relaxed within its symmetry and searched for lower magnetic states in small cells. Those phases were picked from lists of known and predicted crystals by earlier calculations and learned potentials' estimates, so one may have been missed. Unmeasured cells that seem to be only the host with a little of the guest weren't counted.", "The potentials depend on a compound of which our lists have no measured structure. If it isn't really so stable, the defect would usually cost less."], "on HSE06": ["Our DFT code then relaxed the perfect cell and 18 of the defect's structures in HSE06, on the same lattice but without dispersion forces. The perfect cell's atoms moved by up to 0.03 Å, which gained 0.03 eV, and the defect's structures were given the same moves beforehand. The valence-band top and the gap of 0.86 eV are HSE06's by our DFT code for the crystal's own cell, whose atoms were relaxed likewise, but on a k-mesh and with its symmetry kept. That widened the gap by 0.02 eV.", "A carrier that is widely spread in r²SCAN isn't shown to be localised in the hybrid. Such an electron's level is less sure, and for interstitial 3d metals in Si has come out too shallow.", "At each structure's end our DFT code searched for a lower electronic state, with the net spin free. The atoms were held in that search, so it can miss a state that is lower only once they have moved. For the states that count it found none more than 0.03 eV lower.", "At a charge of +1 the defect was also relaxed from the structure and spin that it has in DD-RSH-CAM, which gave no clearly lower state that it holds tightly. At a charge of 0 the defect was also relaxed from the structure and spin that it has in DD-RSH-CAM, which gave the state that counts, whose gain on relaxing is from there.", "With r²SCAN+rVV10, VASP also relaxed the states that are stable or nearly so in a larger supercell, of 95 atoms whose images lie 15.2 Å apart, and corrected them likewise. That changed their energies by −0.02 eV at +3, +0.08 eV at +2, +0.07 eV at +1, −0.03 eV at 0 and +0.02 eV at −1. In that cell they and the perfect crystal were last relaxed with four k-points in place of one, which by itself changed their energies by up to 0.12 eV, except that a state with a trapped or a widely spread carrier kept one, and takes that change from a state without it. HSE06 wasn't run in that cell, and its energies at those charges are given the same changes. Any other charge takes the change of the nearest one that was repeated.", "As the Fermi level rises through the gap, the defect's charge goes from +3 to +1, then 0. (+3/+1) lies 0.83 eV above the valence-band top and 0.03 eV below the conduction-band bottom. It takes more than one electron at once, but there the charge +2 lies 0.01 eV higher, so near that a negative U isn't shown. (+1/0) lies 0.84 eV above the valence-band top and 0.03 eV below the conduction-band bottom. No negative state was found to be stable in the gap (though the crossing (0/−1) lies only 0.35 eV inside the conduction band).", "Counting from the valence-band top, the study from r²SCAN+rVV10's energies, in HSE06's gap of 0.84 eV on r²SCAN's structure, has (+3/+1) at 0.77 eV; (+1/0) not settled.", "At a charge of +3, with three unpaired electrons and 83% of the atoms' spin on one Mo, it has 6 Te at 2.83 to 2.86 Å and 2 Bi at 3.45 Å. At a charge of +1, with one unpaired electron and 80% of the atoms' spin on one Mo, it has 6 Te at 2.78 to 2.97 Å and 1 Bi at 2.82 Å. At a charge of 0, with four unpaired electrons and 66% of the atoms' spin on one Mo, it has 6 Te at 2.81 to 3.02 Å and 1 Bi at 2.90 Å.", "The defect's own relaxation in HSE06 gained 0.02 eV at +4, 0.02 eV at +3, 0.01 eV at +2, 0.03 eV at +1, 0.02 eV at 0, 0.03 eV at −1, 0.05 eV at −2, 0.04 eV at −3 and 0.05 eV at −4.", "Where Mo has a partly filled d or f shell, its levels are less sure, since its starting structures and spins come from semilocal functionals, and a hybrid too can misplace such a shell."], "on DD-RSH-CAM": ["Our DFT code then relaxed the perfect cell and 16 of the defect's structures in DD-RSH-CAM, on the same lattice but without dispersion forces. The perfect cell's atoms hardly moved. The valence-band top and the gap of 0.70 eV are DD-RSH-CAM's by our DFT code for the crystal's own cell, whose atoms were relaxed likewise, but on a k-mesh and with its symmetry kept. That hardly changed the gap. DD-RSH-CAM's share of exact exchange falls from 100% at short range to 4% at long range, which is the inverse of the crystal's electronic permittivity, and is half way between at 0.4 Å.", "At each structure's end our DFT code searched for a lower electronic state, with the net spin free. The atoms were held in that search, so it can miss a state that is lower only once they have moved. At a charge of 0 the state that counts is that search's, with four unpaired electrons, and lies 0.14 eV below the state with two unpaired electrons from which the search began, which is part of its gain on relaxing.", "With r²SCAN+rVV10, VASP also relaxed the states that are stable or nearly so in a larger supercell, of 95 atoms whose images lie 15.2 Å apart, and corrected them likewise. That changed their energies by −0.02 eV at +3, +0.08 eV at +2, +0.07 eV at +1, −0.03 eV at 0 and +0.02 eV at −1. In that cell they and the perfect crystal were last relaxed with four k-points in place of one, which by itself changed their energies by up to 0.12 eV, except that a state with a trapped or a widely spread carrier kept one, and takes that change from a state without it. DD-RSH-CAM wasn't run in that cell, and its energies at those charges are given the same changes. Any other charge takes the change of the nearest one that was repeated.", "As the Fermi level rises through the gap, the defect's charge goes from +3 to +1, then 0. (+3/+1) lies 0.64 eV above the valence-band top and 0.06 eV below the conduction-band bottom. It takes more than one electron at once, but there the charge +2 lies 0.01 eV higher, so near that a negative U isn't shown. (+1/0) isn't settled: at a charge of 0, a further electron may well be held like the one before it, but this method can't show by how much. It isn't known whether the defect can turn negative.", "Counting from the valence-band top, the study from r²SCAN+rVV10's energies, in HSE06's gap of 0.8 eV, has (+3/+1) at 0.77 eV; (+1/0) not settled. That puts (+3/+1) 0.08 eV below HSE06's conduction-band bottom.", "At a charge of +3, with three unpaired electrons and 84% of the atoms' spin on one Mo, it has 6 Te at 2.84 to 2.87 Å and 2 Bi at 3.44 Å. At a charge of +1, with five unpaired electrons and 65% of the atoms' spin on one Mo, it has 6 Te at 2.89 to 2.92 Å and 2 Bi at 3.35 to 3.39 Å.", "The defect's own relaxation in DD-RSH-CAM gained 0.01 eV at +4, 0.01 eV at +3, 0.01 eV at +2, 0.01 eV at +1, 0.16 eV at 0, 0.04 eV at −1, 0.02 eV at −2, 0.01 eV at −3 and 0.02 eV at −4.", "Where Mo has a partly filled d or f shell, its levels are less sure, since its starting structures and spins come from semilocal functionals, and a hybrid too can misplace such a shell.", "These further numbers aren't settled. By DD-RSH-CAM's own states, at +4, +3, +2, +1, 0, −1, −2, −3 and −4, (+1/0) lies 0.06 eV inside the conduction band."]}, "run_times": ["HSE06 single point, with a search for lower states, in our DFT code (50 atoms): 195 s on 8 vCPUs (AMD EPYC).", "HSE06 relaxation, with a search for lower states, in our DFT code (50 atoms): 16 s on one H200.", "HSE06 band edges of the host in our DFT code, 2 runs (5 atoms): 8 to 13 s each on 16 vCPUs (AMD EPYC, Intel Xeon).", "HSE06 relaxation of the host's own cell in our DFT code (5 atoms): 56 s on 8 vCPUs (Intel Xeon).", "HSE06 relaxation, with a search for lower states, in our DFT code, 18 runs (51 atoms): 515 to 6,121 s each on 8 vCPUs (AMD EPYC, Intel Xeon).", "DD-RSH-CAM single point, with a search for lower states, in our DFT code (50 atoms): 228 s on 8 vCPUs (AMD EPYC).", "DD-RSH-CAM relaxation, with a search for lower states, in our DFT code, 17 runs (50 to 51 atoms): 136 to 3,719 s each on 8 vCPUs (AMD EPYC, Intel Xeon).", "DD-RSH-CAM band edges of the host in our DFT code (5 atoms): 8 s on 16 vCPUs (AMD EPYC).", "DD-RSH-CAM relaxation of the host's own cell in our DFT code (5 atoms): 15 s on 8 vCPUs (AMD EPYC).", "HSE06 single point of a reference in our DFT code (1 atoms): 11 s on 8 vCPUs (AMD EPYC).", "r²SCAN+rVV10 single point, with a search for lower states, in our DFT code, 3 runs (50 to 51 atoms): 95 to 325 s each on 8 vCPUs (AMD EPYC).", "r²SCAN+rVV10 single point of a reference in our DFT code (1 atoms): 4 s on 8 vCPUs (AMD EPYC)."]}